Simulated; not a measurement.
{"formula": "PrAuPb", "space_group": "P6_3/mmc", "property": "electric field gradients and quadrupole couplings", "method": {"name": "r²SCAN", "program": "our DFT code", "known_error": "These runs use's own PAW data, which differ from the ground state's."}, "notes": ["The gradients are for atoms at rest. Vzz is the tensor's principal value of largest size. A coupling is the size of eQVzz/h, for the isotope's tabulated quadrupole moment Q (Stone, IAEA, INDC(NDS)-0833, 2021).", "Spin–orbit coupling is left out, which can move the gradients at and beside Au and Pb. In our tests it moved some heavy elements' by next to nothing, and Bi's in Bi₂Se₃ by over half.", "We haven't compared a gradient at Pb with measurement, so the known error doesn't cover it.", "In our tests on five metals of lanthanides with 4f in the core, each relaxed in both codes, our DFT code's and VASP's gradients at atoms other than the lanthanide and Pt differed by up to a quarter, and small ones and their asymmetries by more.", "Any hyperfine field from the 4f moments of Pr is left out.", "The remaining notes are on the crystal's structure and ground state.", "A real form can lie above another if it is made at high pressure or temperature. DFT can also misrank two forms, as r²SCAN puts rutile above anatase, and hcp Co above bcc.", "Pr is calculated as trivalent, with its 4f electrons held in the core, so their moment and levels are left out. Its PAW file is pslibrary's, regenerated with an added f projector that was set by agreement with VASP.", "The ground state's values with spin–orbit coupling are our DFT code's without it, plus the changes that VASP finds in r²SCAN, since our DFT code can't add it with our PAW files that hold 4f electrons in the core."], "caution": "Some of these results are doubtful; see the notes after them.", "structure": {"cell": {"a": 4.817, "c": 8.023}, "sites": [["Pr", "2a", 0, 0, 0], ["Au", "2c", "1/3", "2/3", 0.25], ["Pb", "2d", "1/3", "2/3", 0.75]], "relaxed_in": "r²SCAN", "starting_structure": "a calculated one from the Materials Project"}, "values": {"sites": {"Pr": {"Vzz_1e21_V_per_m2": null}, "Au": {"Vzz_1e21_V_per_m2": 21.6, "asymmetry": 0.0, "Vzz_axis": "along c", "isotope": "197Au", "quadrupole_coupling_size_MHz": 286, "highest_NQR_line_MHz": 143}, "Pb": {"Vzz_1e21_V_per_m2": -13.0, "asymmetry": 0.0}}}, "ground_state": {"method": "r²SCAN", "program": "our DFT code", "energy_above_hull_meV_per_atom": 133, "magnetic_order_without_4f_moments": "none"}, "notes_on_the_results": {"notes": ["In 10²¹ V/m², Vzz comes out as +0.72 (asymmetry 0.00) at Pr. That isn't given as a value, since the 4f electrons are frozen as a round shell, which leaves out their own gradient.", "By Löwdin's projections in our DFT code, Au's d orbitals hold 9.66 electrons, and dxy + dx²−y² − (dxz + dyz)/2 − dz² is −0.08, with z along the axis of Vzz. These counts move charge from anions to cations, so they compare only between sites with like neighbours, and to about 0.03 electron. A positive imbalance makes Vzz more positive, but uneven p orbitals, which aren't counted, often outweigh it.", "The gradient at Au is less sure than the known error says. Those of linear gold(I) were 11 to 38% too small, and those of square-planar gold(III) up to 1.9 mm/s off, most of all where the measured one is near zero.", "At Pb, a coarser mesh of k-points may change the gradient by up to a quarter, or by 0.04 × 10²¹ V/m² where it is small.", "The remaining notes are on the crystal's structure and ground state.", "The crystal lies 133 meV per atom above another structure of this formula, one built by analogy with a form of GdAuPb, in space group F-43m."]}, "run_times": {"this_property": ["Our DFT code, r²SCAN single point with electric field gradients (6 atoms, 2,890 k-points): 62 s on 4 vCPUs (Intel Xeon).", "Our DFT code, r²SCAN single point with electric field gradients on a coarser k-mesh as a check (6 atoms, 1,352 k-points): 18 s on 4 vCPUs (Intel Xeon).", "Our DFT code, r²SCAN single point (6 atoms, 700 k-points): 16 s on 4 vCPUs (AMD EPYC).", "Together these used 6.4 vCPU-minutes."]}}